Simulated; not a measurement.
{"property": "formation energy and charge levels of a defect in a 2D semiconductor or insulator", "host": "monolayer WSe₂ (2H)", "formula": "WSe2", "defect": "Pd on a site of Se", "symbol": "Pd_Se", "series": ["Atoms on a site of Se, in monolayer WSe₂, with what is put in changing", "Monolayers with Pd on the site of an anion, with the host changing"], "method": "Plane-wave PAW DFT in our DFT code, on a free-standing monolayer that repeats only in its plane, with no symmetry and no vibrations. r²SCAN+rVV10 made 59 rough relaxations in a cell of 48 sites at one k-point, from different sites, remade bonds, random moves and net spins, and from the lowest neutral shapes among 120 relaxations in the learned potential PET-MAD and in another. r²SCAN+rVV10 relaxed the lowest few at each charge in the main cell of 108 sites at Γ, and HSE06, which has no dispersion here, relaxed the lowest few of those, and each charge's shape at the next. r²SCAN+rVV10 also tried HSE06's lowest. rev-vdW-DF2 relaxed only r²SCAN+rVV10's lowest, or failing that HSE06's. Each of these three functionals has its own lattice, which is held. Forces were brought under 0.025 eV/Å. The charges from −2 to +2 were tried. The screened hybrid is a single point on HSE06's structure. It is r²SCAN with a share of exact exchange that follows the sheet's calculated screening, from 6% at short range to 100% at long range. Spin–orbit coupling is only in the values that name it, which are single points with any moment along the normal. Each listed charge's lowest state in the main cell was tested by our DFT code's search for lower electronic states. A charged cell is corrected to a lone defect by our own form of the dielectric-slab correction (after Komsa and others, Phys. Rev. X 4, 031044), with r²SCAN+rVV10's static polarisabilities and the far atoms' potentials.", "lab_check_and_known_error": "This kind missed its lab check for levels, sites and ionisation energies, and passed it for the type of doping. The levels were measured by tunnelling in Mo and W dichalcogenides on substrates, while these sheets are free, and are themselves uncertain by 0.1 to 0.35 eV. With spin–orbit shifts added, HSE06's one-electron levels missed 21 measured depths by 0.30 eV on average (14% of the gap, against a mark of 10%), mostly by being shallower, and ordered 87% of clearly different pairs rightly. Its charge transition levels missed 12 by 0.29 eV (15%), the screened hybrid's by 0.27 (14%), and both ordered only 55% rightly. HSE06 had the measured type of doping in 24 of 26 cases, and the site, shape or spin in 10 of 14, some of them measured on thicker crystals, and two hosts' ionisation energies missed by 3% on average. Before doubtful measurements were set aside those were 25 of 29, 10 of 15 and, for three hosts, 6%. No formation energy was checked against a measurement. In r²SCAN+rVV10, and mostly in Mo and W dichalcogenides, a cell about twice as large moved formation energies and levels by 0.02 eV on average (under 1% of the mean energy or gap), though a shallow carrier's can move by 0.2. In that functional VASP repeated 49 formation energies to 0.02 eV on average (0.7% of their mean size), and 99 levels to under 0.01 eV (0.3% of the gap). In 59 cases from across this kind, a search with three times the starts found an HSE06 state that was over 0.1 eV lower (4% of a typical gap) at 10 of 195 charges, by up to 0.85 eV, though at none in a Mo or W dichalcogenide.", "definitions": "A defect counts as named while its guests stay near their sites and no other atom leaves its own by most of a bond. Other defects of the same atoms, such as swaps, weren't searched in full. Charge transition levels are thermodynamic, between the lowest shapes and spins found at each charge, and include the weakly screened energy of charging a sheet in vacuum. Of the band gaps, only the screened hybrid's and G₀W₀'s have that energy too, so a level just beyond another method's edge (a negative depth) can be inside a free sheet's gap. The screened hybrid's depths can be a few tenths of an eV too large, as its gap is mostly wider than G₀W₀'s and lacks spin–orbit coupling. A substrate or a dielectric would narrow the gap, and make donors and acceptors shallower. A carrier spreads over the cell if its mean weight on the outer half of the atoms is over 60% of that on all. A charge that is only such a carrier isn't counted, and a method that doesn't hold a charge has no value for its levels. A defect that is positive at mid-gap acts as a donor, and one that is negative as an acceptor, while a neutral one may still be a deep trap. There two charges are given where a level lies within 0.1 eV, and a neutral defect's spread carrier counts as given up. The screening length is 2π times the in-plane polarisability. One-electron levels are Kohn–Sham eigenvalues above that method's valence band, aligned by the far atoms with no charge correction. They're among the ten bands on either side of the last filled one, less those that spread over the cell. Without spin or spin–orbit coupling each holds two electrons. HSE06's solid reservoirs have r²SCAN+rVV10's cells, which are scaled to its own minimum unless they hold layers, chains or molecules. In a limit that is rich in one of the host's elements, the monolayer sets the other's, and no further compound is considered. A method in which the monolayer is unstable against its elements has no such limits. Heights count from the bent sheet, and nearest atoms are in Å from the defect's middle, with z along the normal. Moments are Hirshfeld's. A small v is a vacancy.", "notes": ["HSE06 suits metals poorly, so its formation energies that rest on metallic Pd are less sure, though the levels don't rest on that. In HSE06, r²SCAN+rVV10 and rev-vdW-DF2 that metal has a cohesion of about 3.0, 4.4 and 4.0 eV an atom.", "At the charge +2, r²SCAN+rVV10 didn't hold a further hole at the defect.", "At the charge +1, HSE06 didn't hold a further hole at the defect.", "In HSE06 the level to the charge -2 lies well inside the conduction band, and isn't listed.", "In HSE06 the charge -1 is stable over less than 0.15 eV, which is within the method's error."], "host_values": {"lattice_constants_Å": {"HSE06": [3.287], "r²SCAN+rVV10": [3.299], "rev-vdW-DF2": [3.304]}, "bonds_in_HSE06_Å": {"W–Se": [2.52]}, "band_gap_eV": {"HSE06": 2.08, "screened hybrid": 2.58, "r²SCAN+rVV10": 1.7, "rev-vdW-DF2": 1.6, "r²SCAN+rVV10 with spin–orbit coupling": 1.41, "G₀W₀ from r²SCAN, on HSE06's structure": 2.35}, "valence_band_from_the_vacuum_eV": {"HSE06": -5.47, "screened hybrid": -5.77, "r²SCAN+rVV10": -5.34, "rev-vdW-DF2": -5.31, "r²SCAN+rVV10 with spin–orbit coupling": -5.09}, "static_screening_length_in_r²SCAN+rVV10_Å": 44.1, "formation_energy_eV_per_formula_unit": {"HSE06": -1.94, "r²SCAN+rVV10": -1.62, "rev-vdW-DF2": -1.48}}, "formation_energy_when_neutral_eV": {"from fcc Pd and solid Se (P3_121)": {"HSE06": 2.27, "r²SCAN+rVV10": 2.66, "rev-vdW-DF2": 2.42}, "on the two limits": "They are lower bounds, since a guest's own compounds with the host's elements may form first, which can raise them by several eV.", "W-rich, with Pd from fcc Pd": {"HSE06": 1.3, "r²SCAN+rVV10": 1.85, "rev-vdW-DF2": 1.68}, "Se-rich, with Pd from fcc Pd": {"HSE06": 2.27, "r²SCAN+rVV10": 2.66, "rev-vdW-DF2": 2.42}}, "charge_with_the_Fermi_level_at_mid_gap": {"HSE06": "0", "screened hybrid": "0", "r²SCAN+rVV10": "0", "rev-vdW-DF2": "0"}, "charges_stable_within_the_gap": {"HSE06": [0, -1], "screened hybrid": [0, -1]}, "charge_transition_levels": [{"transition": "(0/-1)", "from_the_vacuum_eV": {"HSE06": -3.49, "screened hybrid": -3.52, "r²SCAN+rVV10": -3.56, "rev-vdW-DF2": -3.61, "r²SCAN+rVV10 with spin–orbit coupling": -3.56}, "above_the_valence_band_eV": {"HSE06": 1.99, "screened hybrid": 2.25, "r²SCAN+rVV10": 1.79, "rev-vdW-DF2": 1.7, "r²SCAN+rVV10 with spin–orbit coupling": 1.53}, "below_the_conduction_band_eV": {"HSE06": 0.09, "screened hybrid": 0.33, "r²SCAN+rVV10": -0.09, "rev-vdW-DF2": -0.1, "r²SCAN+rVV10 with spin–orbit coupling": -0.12}}], "agreement_of_the_methods": "HSE06, r²SCAN+rVV10 and rev-vdW-DF2 agree on the sign of the formation energy from the elements, and span 0.39 eV, or 15% of the largest. HSE06, screened hybrid, r²SCAN+rVV10 and rev-vdW-DF2 agree on its charge at mid-gap. From the vacuum, the 4 functionals' (0/-1) levels span 0.12 eV, or 6% of HSE06's gap.", "states": [{"charge": 0, "method": "HSE06", "net_spin_μB": 0, "structure": "One Pd lies 0.21 Å outwards from a site of Se, with 3 W at 2.66 Å.", "Bader_charges_e": ["Pd -0.30"], "one_electron_levels_in_the_gap_eV": {"HSE06": ["1.87 (×2): empty, 60% on W, 26% on Se, 13% on Pd"], "r²SCAN+rVV10 with spin–orbit coupling": ["1.18 (×2): empty", "1.27 (×2): empty"]}, "nearest_atoms": ["Pd 0.00 0.00 1.82", "W 0.00 -1.86 -0.09", "W 1.61 0.93 -0.09", "W -1.61 0.93 -0.09", "Se 3.21 0.00 1.61", "Se -1.61 -2.78 1.61", "Se 1.61 -2.78 1.61", "Se 1.60 2.79 1.61", "Se -3.22 0.00 1.61", "Se -1.61 2.79 1.61", "Se 0.00 0.00 -1.76"]}, {"charge": -1, "method": "HSE06", "net_spin_μB": 1, "structure": "One Pd lies 0.19 Å outwards from a site of Se, with 3 W at 2.63 and 2.69 (×2) Å.", "largest_moments_μB": ["W 0.32", "W 0.32", "Pd 0.16", "W -0.08"], "Bader_charges_e": ["Pd -0.34"], "one_electron_levels_in_the_gap_eV": {"HSE06": ["1.38: up, filled, 58% on W, 26% on Se, 16% on Pd"], "r²SCAN+rVV10 with spin–orbit coupling": ["1.15: filled"]}, "charge_correction_eV": 0.73, "nearest_atoms": ["Pd 0.00 0.00 1.80", "W 1.61 0.93 -0.06", "W 0.08 -1.89 -0.10", "W -1.61 1.01 -0.10", "Se -1.56 -2.77 1.60", "Se -3.18 0.03 1.60", "Se 1.61 2.80 1.62", "Se 3.23 -0.01 1.62", "Se -1.59 2.83 1.63", "Se 1.65 -2.79 1.63", "Se 0.00 0.00 -1.75"]}], "run_times": ["r²SCAN+rVV10 single point in our DFT code (48 atoms): 18 s on 4 vCPUs (AMD EPYC).", "r²SCAN+rVV10 rough relaxations of the search, up to eight in turn, in our DFT code, 14 runs (48 atoms): 36 to 2,328 s each on 4 vCPUs (AMD EPYC, Intel Xeon).", "relaxations with a learned potential, and not DFT (48 atoms): 8 s on one shared H100.", "relaxations with the learned potential PET-MAD, and not DFT (48 atoms): 84 s on 16 vCPUs (AMD EPYC).", "r²SCAN+rVV10 single point in our DFT code, 5 runs (108 atoms): 36 to 351 s each on 16 vCPUs (AMD EPYC, Intel Xeon).", "r²SCAN+rVV10 relaxation in our DFT code, 6 runs (108 atoms): 68 to 315 s each on 16 vCPUs (AMD EPYC).", "HSE06 single point in our DFT code (108 atoms): 14 s on one H200.", "HSE06 relaxation in our DFT code, 2 runs (108 atoms): 15 to 25 s each on one H200.", "HSE06 relaxation in our DFT code, 2 runs (108 atoms): 411 to 1,397 s each on 16 vCPUs (AMD EPYC, Intel Xeon).", "HSE06 relaxation in our DFT code, 2 runs (108 atoms): 16 to 23 s each on one H100.", "HSE06 search for a lower electronic state in our DFT code, 2 runs (108 atoms): 45 to 53 s each on one H200.", "r²SCAN+rVV10 search for a lower electronic state in our DFT code, 4 runs (108 atoms): 325 to 1,710 s each on 16 vCPUs (AMD EPYC, Intel Xeon).", "screened hybrid single point in our DFT code (108 atoms): 24 s on one H100.", "screened hybrid single point with a search for a lower electronic state in our DFT code, 2 runs (108 atoms): 47 to 104 s each on one H200.", "rev-vdW-DF2 single point in our DFT code (108 atoms): 27 s on 16 vCPUs (AMD EPYC).", "rev-vdW-DF2 relaxation with a search for a lower electronic state in our DFT code, 3 runs (108 atoms): 79 to 394 s each on 16 vCPUs (AMD EPYC, Intel Xeon).", "r²SCAN+rVV10 spin–orbit single point in our DFT code (108 atoms): 14 s on one H100.", "r²SCAN+rVV10 spin–orbit single point with a search for a lower electronic state in our DFT code, 2 runs (108 atoms): 22 to 41 s each on one H200.", "HSE06 search for a lower electronic state in our DFT code (108 atoms): 87 s on one H100.", "screened hybrid single point with a search for a lower electronic state in our DFT code (108 atoms): 65 s on one H100.", "r²SCAN+rVV10 spin–orbit single point with a search for a lower electronic state in our DFT code (108 atoms): 95 s on one H100."]}